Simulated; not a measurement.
{"formula": "MgZr5Al3", "space_group": "P6_3/mcm", "property": "orbital make-up of the electronic states", "method": {"name": "r²SCAN, with Löwdin's projections of the states", "program": "our DFT code", "known_error": "In our tests on 61 crystals, our DFT code and VASP agreed within 0.05 eV on a centre and 1 point on a share nine times in ten, but another choice of orbitals often changes a share by 10 to 60% of itself, and typically moves a centre by 0.1 eV, or by 0.3 for an early metal's d and 0.7 for a metal's p."}, "notes": ["Our DFT code projects the states on free atoms' orbitals, made orthogonal by Löwdin's method, and our own script averages over energy, so counts and shares are approximate.", "A shell's centre is the mean energy of the middle 80% of its filled states, over all its element's atoms, and its marks are the means around their 10% and 90% points. Its count includes its share of the bonds, so a formally empty shell has one too.", "Energies are from the Fermi level, and states are counted down to −17 eV. A shell may have gaps between its marks, so its centre is a mean and needn't be a level. Weight in a distant band can pull a mark far out, and the centre too.", "Densities of states are of both spins, and are converged to about 5%, except beside narrow peaks and in dips. Those at the Fermi level are averaged over about 0.1 eV, so beside a steep edge they take in its tail.", "The rest of the states lies in shells that aren't named, such as most elements' outer s, or in no orbital, as between the atoms. Most metals' empty p shells aren't projected on, so their neighbours' counts and shares take in part of that weight."], "structure": {"cell": {"a": 8.473, "c": 5.863}, "sites": [["Mg", "2b", 0, 0, 0], ["Zr", "4d", "1/3", "2/3", 0], ["Zr", "6g", 0.3179, 0, 0.25], ["Al", "6g", 0.6501, 0, 0.25]], "relaxed_in": "r²SCAN", "starting_structure": "a calculated one from the Alexandria database"}, "values": {"filled_shells": {"Zr 4d": {"electrons_per_atom": 3.2, "centre_eV": -1.42, "lower_mark_eV": -3.9, "upper_mark_eV": -0.2}, "Al 3p": {"electrons_per_atom": 2.4, "centre_eV": -2.0, "lower_mark_eV": -4.1, "upper_mark_eV": -0.7}}, "states_at_the_fermi_level_per_eV_per_atom": 0.76, "mean_states_per_eV_per_atom_in_ranges_from_the_fermi_level": {"−1.5 to 0 eV": 0.97, "−0.3 to 0 eV": 0.9, "0 to 0.3 eV": 0.51, "0 to 1.5 eV": 0.6}, "shares_at_the_fermi_level_percent": {"Zr 4d": 82, "Al 3p": 10, "the rest": 8}, "states_at_the_fermi_level_per_eV_per_atom_of_its_element": {"Zr 4d": 1.12, "Al 3p": 0.23}}, "ground_state": {"method": "r²SCAN", "program": "our DFT code", "energy_above_hull_meV_per_atom": 16, "magnetic_order": "none"}, "notes_on_the_results": {"notes": ["Within 1.5 eV of the Fermi level the density of states, per eV and atom and averaged over about 0.1 eV, is highest (1.44) at −1.15 eV. It stays above half of that from −2.08 to −0.93 eV, which reaches beyond those 1.5 eV. Within 1.5 eV of the Fermi level it is lowest (0.24) at +0.35 eV."]}, "run_times": {"this_property": ["Our DFT code, r²SCAN single point with density of states (18 atoms, 150 k-points, 891-point k-mesh for the density of states): 22 s on 16 vCPUs (AMD EPYC)."]}}